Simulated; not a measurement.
{"fragment": "cyclo[CH2CH2CH2CH2CH]", "formula": "C5H9", "face": "HfSi(210)", "about": "Part of a network of reactions for the thermal atomic layer deposition of HfSi on itself. The slab was cut from the crystal at rev-vdW-DF2's lattice (a = 6.878, b = 3.778, c = 5.234 Å), and is 6.0 Å thick, with its lowest 42% of atoms held and Si outermost. In rev-vdW-DF2 it had the lowest surface energy of 39 endings of 9 low-index faces that aren't polar, each in its smallest cell, at chemical potentials midway between those of the film's equilibria with its two neighbouring solids. In rev-vdW-DF2's tests of this slab with Cl, CO and an adatom, a finer k-mesh than the energies' moved an energy of adsorption by up to 0.004 eV (0.2%), a wider cell (where the site was the same) by 0.009 eV (0.5%), and more held layers by 0.07 eV (4.1%), where the percentages are of those energies' mean size.", "method": "Plane-wave PAW DFT. rev-vdW-DF2 made the structures and vibrations, from starts that learned potentials proposed, and r²SCAN+rVV10, optB88-vdW and RPBE are single points on those structures. optB88-vdW is close kin to rev-vdW-DF2, so their agreement shows little, and RPBE has no dispersion, so it binds large fragments too weakly. A star marks what is adsorbed. Each fragment is alone in its cell on a clean face, where a film that grows is crowded and rough. Energies are electronic, with no zero-point energy unless they say so. The slab is Hf24Si24, with its lowest 20 atoms held, in a cell of 1.07 nm² by 25 Å, with a dipole correction. Its k-mesh is 2×2 shifted for structures and 3×3 for energies, which are extrapolated from a Gaussian smearing of 0.2 eV. Each energy had a search for lower electronic states. rev-vdW-DF2's also tested for a magnet, and the other methods have spin only where it found one. Free molecules and solids were relaxed in rev-vdW-DF2 too, in cells and meshes of their own, and each method has one cutoff for them and the slab. Atoms count as bonded within 1.22 times the sum of their covalent radii plus 0.1 Å, and hollows of different stacking aren't told apart. Wavenumbers are with the slab held still, so by the reduced mass the stretch of a bond to one of its atoms is too low, by up to about half where that atom is much the lighter.", "search": "The learned potential PET-MAD relaxed 112 starts, which were made by docking it at random sites. It then tried 96 changes to the lowest. Another learned potential relaxed 144 more starts. DFT relaxed 5 of the proposed structures.", "known_errors": ["Against 9 binding energies of H, O and small molecules on Ru, Rh and Ir, derived from measurements, the mean absolute error was 0.33 eV (29% of the mean size) in rev-vdW-DF2, 0.49 (43%) in r²SCAN+rVV10, 0.33 (29%) in optB88-vdW and 0.29 (25%) in RPBE. In rev-vdW-DF2, all of them were too strong. RPBE's error is mostly that of NH₃ and two alkanes, which it binds too weakly or not at all. In rev-vdW-DF2, 7 differences between them of over 0.2 eV (0.61 on average) were 25% off, and 100% had the right sign. So rev-vdW-DF2 missed our pass mark (0.2 eV and 25%, with differences under 50% off and 85% right in sign). Trends between faces are barely tested. No measured case had a halogen, a precursor or a large ligand, or was on Mo or a compound.", "A random 75 early fragments were searched again, about three times as hard and from another seed. In rev-vdW-DF2 that found a state over 0.1 eV lower (3% of a mean formation energy) in 6 of them, by at most 0.8 eV. The larger ones among them had had about 50 to 65 starts on PET-MAD, where later ones have 112."], "formation_energy_eV": {"reaction": "5 CH4(g) → cyclo[CH2CH2CH2CH2CH]* + 5.5 H2(g)", "rev-vdW-DF2": 3.59, "r²SCAN+rVV10": 4.03, "optB88-vdW": 3.61, "RPBE": 5.25, "range": "1.66 eV, 40% of their mean size (0.44 eV without RPBE)", "signs": "agree"}, "in_rev-vdW-DF2": {"bonded": "C to 1 Hf and 1 Si; H to 1 Hf (×2); C to 1 Hf", "bonds_to_the_slab_Å": {"C1–Si(s)": [2.03], "C1–Hf(s)": [2.85], "H2–Hf(s)": [2.24], "C3–Hf(s)": [2.62], "H5–Hf(s)": [2.31]}, "own_bonds_Å": {"C1–C3": 1.56, "C3–C6": 1.56, "C6–C9": 1.54, "C1–C12": 1.55, "C9–C12": 1.53}, "bader_charge_e": -0.67, "bader_charges_e": {"C1": -0.6, "C3": -0.08, "C6": 0.05, "C9": 0.04, "C12": 0.04}, "work_function_eV": {"clean": 4.4, "with_it": 3.59}, "d_band_centre_of_the_bonded_atoms_when_clean_eV": 1.42, "largest_move_of_a_slab_atom_Å": 0.11, "wavenumbers_cm-1": "51 70 86 151 181 203 235 403 566 655 794 833 847 890 903 925 965 1000 1010 1103 1136 1141 1201 1246 1250 1265 1285 1294 1303 1426 1426 1438 1452 2598 2705 2843 2927 2940 2955 2996 2999 3011", "poses_and_their_eV_above_it_on_the_structures_mesh": [["C to 1 Hf and 1 Si; H to 1 Hf (×2); C to 1 Hf", 0.0], ["C to 1 Hf and 1 Si; H to 1 Hf", 0.03], ["C to 1 Hf (×2); H to 1 Hf", 0.06], ["C to 1 Hf", 0.19]], "structure_Å": "C1 0.00 0.00 1.46; H2 0.42 -1.04 1.29; C3 -1.41 -0.22 2.08; H4 -1.86 -1.19 1.75; H5 -2.12 0.61 1.81; C6 -1.24 -0.20 3.62; H7 -1.79 -1.03 4.10; H8 -1.65 0.74 4.03; C9 0.28 -0.26 3.85; H10 0.57 0.16 4.82; H11 0.63 -1.30 3.81; C12 0.84 0.53 2.66; H13 0.65 1.61 2.80; H14 1.91 0.39 2.48; Hf(s) 0.81 -1.40 -0.88; Si(s) 0.12 1.36 -0.03; Hf(s) -2.22 -0.03 -0.40"}, "run_times": ["a search for a fragment's poses with the learned potential PET-MAD (62 atoms): 370 s on 16 vCPUs (AMD EPYC).", "relaxations with a learned potential, and not DFT (62 atoms): 27 s on one shared H100.", "rev-vdW-DF2 relaxation of a slab, 6 runs (48 to 62 atoms): 69 to 774 s each on 16 vCPUs (AMD EPYC, Intel Xeon).", "rev-vdW-DF2 single point on a slab, with a search for lower electronic states, 4 runs (48 to 62 atoms): 46 to 223 s each on 16 vCPUs (AMD EPYC).", "r²SCAN+rVV10 single point on a slab, with a search for lower electronic states, 2 runs (48 to 62 atoms): 94 to 141 s each on 16 vCPUs (AMD EPYC).", "optB88-vdW single point on a slab, with a search for lower electronic states, 2 runs (48 to 62 atoms): 55 to 80 s each on 16 vCPUs (Intel Xeon).", "RPBE single point on a slab, with a search for lower electronic states, 2 runs (48 to 62 atoms): 33 to 119 s each on 16 vCPUs (AMD EPYC, Intel Xeon).", "rev-vdW-DF2 force constants of an adsorbate by finite differences in the DFT code, 3 runs (62 atoms): 301 to 360 s each on 16 vCPUs (AMD EPYC)."]}